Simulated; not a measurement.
{"formula": "Pr2O2S", "space_group": "P-3m1", "property": "refractive index and optical absorption", "method": {"name": "r²SCAN by independent particles, moved to HSE06's gap, without excitons, local fields, phonons or spin–orbit coupling", "program": "our DFT code"}, "notes": ["The 4f electrons of Pr are held in the core, so every transition from or to them is missing, and the real crystal can absorb light below these onsets.", "The onsets share the error of HSE06's gap. In our tests on six semiconductors with 4f electrons in the core, HSE06's gap was narrower than the measured one, mostly an edge of absorption, by 0.35 eV on average and by up to 0.6.", "The remaining notes are on the crystal's structure and ground state.", "Pr is calculated as trivalent, with its 4f electrons held in the core, so their moment and levels are left out. Its PAW file is pslibrary's, regenerated with an added f projector that was set by agreement with VASP.", "The gap in r²SCAN is usually too narrow, but the 4f levels that are left out, above all Pr's and Tb's, can really lie inside a wide gap, and make the real one narrower still."], "structure": {"cell": {"a": 4.014, "c": 6.896}, "sites": [["Pr", "2d", "1/3", "2/3", 0.2803], ["O", "2d", "1/3", "2/3", 0.629], ["S", "1a", 0, 0, 0]], "relaxed_in": "r²SCAN", "starting_structure": "a calculated one from the Materials Project"}, "values": {"refractive_index_at_long_wavelengths": 2.18, "electronic_permittivity": 4.76, "refractive_index_at_589_nm": 2.24, "birefringence_at_long_wavelengths": 0.001, "birefringence_at_589_nm": 0.0, "abbe_number": 26, "onset_of_direct_absorption_at_1_per_μm_eV": 4.74, "onset_above_band_gap_eV": 0.82, "onset_of_direct_absorption_at_10_per_μm_eV": 5.04, "direct_absorption_at_589_nm_per_μm": 0, "efficiency_of_an_ideal_solar_cell_0.5_μm_thick_by_direct_absorption_percent": 0.0}, "ground_state": {"method": "r²SCAN", "program": "our DFT code", "energy_above_hull_meV_per_atom": 0, "magnetic_order_without_4f_moments": "none"}, "notes_on_the_results": {"notes": ["Every transition is moved up by 0.64 eV, which makes the least direct gap 4.52 eV, as in HSE06. The band gap in HSE06 is 3.93 eV, and without phonons nothing is absorbed between the two.", "The transition across r²SCAN's least direct gap, at Γ, is weak: its Kane energy 2|p|²/m is 0.11 eV, as a mean over polarisations (0.17 across c and 0.00 along c). That is summed over the 2 transitions within about 0.03 eV of the lowest. The first transition at that point whose mean Kane energy is 1 eV or more lies 0.84 eV higher.", "The polarisations' onsets lie close together: their spread, from where one reaches 1 per μm to where all do, is 0.08 eV.", "Up to 12 eV, the mean ε₂, smoothed, has a peak of 11 at 8.0 eV."], "on_the_method": {"known_error": "We have no test with 4f electrons held in the core, and in our tests on 54 other crystals with direct gaps over 1.2 eV, it missed the refractive index measured below the gap by 3% on average."}}, "run_times": {"this_property": ["Our DFT code, HSE06 single point with band energies (5 atoms, 75 k-points, bands at 3 k-points): 18 s on 16 vCPUs (AMD EPYC).", "Our DFT code, r²SCAN single point with independent-particle optics, 2 runs (5 atoms, 196 k-points): 6 s (1 k-point for the optics, 21 empty bands) and 27 s (30 empty bands) on 4 vCPUs (AMD EPYC).", "Together these used 7.0 vCPU-minutes."]}}